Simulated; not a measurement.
{"formula": "Pr2Mo4O15", "space_group": "P-1", "property": "effective masses", "method": {"name": "r²SCAN without spin–orbit coupling or phonons, as the bare bands' conductivity masses, averaged over each edge's carriers at 300 K", "program": "Our DFT code and BoltzTraP2 26.3.1"}, "notes": ["A carrier's mass is the harmonic mean over directions.", "The distance to the next band is the least at one k-point, among the states within 0.1 eV of the edge.", "A density-of-states mass gives the effective density of states at 300 K, and can lie under the conductivity mass where a band isn't parabolic.", "Real 4f levels, which are left out, can lie within the gap, and then take the place of a band edge.", "Values are capped at 50 mₑ. A heavier mass is only rough, and the interpolation's noise can make it far too light.", "Coordinates of k are in the reciprocal axes of the conventional cell.", "The remaining notes are on the crystal's structure and ground state.", "Pr is calculated as trivalent, with its 4f electrons held in the core, so their moment and levels are left out. Its PAW file is pslibrary's, regenerated with an added f projector that was set by agreement with VASP.", "Pr's filled 4f level can really lie above the anions' bands, and narrow the gap greatly.", "The gap in r²SCAN is usually too narrow, unless a real 4f level lies inside it."], "caution": "Some of these results are doubtful; see the notes after them.", "values": {"electron_mass_mₑ": "over 50", "electron_masses_by_direction_mₑ": {"at 7° from a": 32, "at 19° from the normal to the ac plane": "over 50", "at 19° from the normal to the ab plane": "over 50"}, "electron_density_of_states_mass_mₑ": 14, "effective_density_of_conduction_states_at_300_K_per_cm3": 1.3e+21, "conduction_bottom_at": "zone-boundary point k = (0.5, 0.5, 0.5)", "distance_to_the_next_conduction_band_eV": 0.23, "hole_mass_mₑ": 15, "hole_masses_by_direction_mₑ": {"at 4° from [1−10]": 7.7, "at 11° from the normal to the ab plane": 27, "at 11° from [110]": 30}, "hole_density_of_states_mass_mₑ": 11, "effective_density_of_valence_states_at_300_K_per_cm3": 9.4e+20, "valence_top_at": "zone-boundary point k = (0, 0, 0.5)", "distance_to_the_next_valence_band_eV": 0.0}, "structure": {"cell": {"a": 7.326, "b": 7.558, "c": 11.973, "alpha": 88.6, "beta": 82.35, "gamma": 85.54}, "sites": [["Pr", "2i", 0.1794, 0.0964, 0.2232], ["Pr", "2i", 0.2716, 0.6011, 0.7787], ["Mo", "2i", 0.0687, 0.7556, 0.4772], ["Mo", "2i", 0.218, 0.5803, 0.1268], ["Mo", "2i", 0.2704, 0.0832, 0.8726], ["Mo", "2i", 0.4092, 0.3302, 0.4644], ["O", "2i", 0.0679, 0.4101, 0.1811], ["O", "2i", 0.0885, 0.7446, 0.6227], ["O", "2i", 0.1299, 0.9544, 0.4077], ["O", "2i", 0.1477, 0.9153, 0.8157], ["O", "2i", 0.154, 0.7863, 0.191], ["O", "2i", 0.1696, 0.2767, 0.5438], ["O", "2i", 0.2018, 0.5762, 0.4142], ["O", "2i", 0.2007, 0.1062, 0.0173], ["O", "2i", 0.2099, 0.6102, 0.9823], ["O", "2i", 0.2362, 0.2912, 0.8063], ["O", "2i", 0.391, 0.2486, 0.3288], ["O", "2i", 0.4138, 0.5097, 0.5945], ["O", "2i", 0.4429, 0.5038, 0.1478], ["O", "2i", 0.4552, 0.8285, 0.4793], ["O", "2i", 0.4959, -0.0065, 0.1502]], "relaxed_in": "r²SCAN", "starting_structure": "a calculated one from the Materials Project"}, "ground_state": {"method": "r²SCAN", "program": "our DFT code", "energy_above_hull_meV_per_atom": 10, "magnetic_order_without_4f_moments": "none"}, "notes_on_the_results": {"notes": ["Electrons, whose edge lies at the zone-boundary point k = (0.5, 0.5, 0.5): 32.0 mₑ at 7° from a, 120 at 19° from the normal to the ac plane and 230 at 19° from the normal to the ab plane, with a harmonic mean of 68. Their density-of-states mass, with all bands and valleys, is 14.1 mₑ. At the edge's own wavevector, the next band lies 0.29 eV higher. Among the states within 0.1 eV of the edge, that vertical distance falls to about 0.23 eV."], "on_the_method": {"known_error": "We have no test on bands as narrow as its electrons' and holes', whose masses depend strongly on the functional, and whose real carriers often hop as small polarons."}}, "run_times": {"this_property": ["Our DFT code, r²SCAN single point with band energies, 5 runs (42 atoms, 18 k-points): from 25 s (bands at 46 k-points) to 1.8 min (bands at 320 k-points) on 16 vCPUs (AMD EPYC), summing to 5.5 min.", "BoltzTraP2, band interpolation and Boltzmann transport (42 atoms, 18 bands, 361 irreducible k-points): 7 s on 4 vCPUs (AMD EPYC).", "Together these used 88 vCPU-minutes."]}}